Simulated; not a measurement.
{"formula": "Y3ZrIr4", "space_group": "P4/mmm", "property": "orbital make-up of the electronic states", "method": {"name": "r²SCAN, with Löwdin's projections of the states", "program": "our DFT code", "known_error": "In our tests on 61 crystals, our DFT code and VASP agreed within 0.05 eV on a centre and 1 point on a share nine times in ten, but another choice of orbitals often changes a share by 10 to 60% of itself, and typically moves a centre by 0.1 eV, or by 0.3 for an early metal's d and 0.7 for a metal's p."}, "notes": ["Our DFT code projects the states on free atoms' orbitals, made orthogonal by Löwdin's method, and our own script averages over energy, so counts and shares are approximate.", "A shell's centre is the mean energy of the middle 80% of its filled states, over all its element's atoms, and its marks are the means around their 10% and 90% points. Its count includes its share of the bonds, so a formally empty shell has one too.", "Energies are from the Fermi level, and states are counted down to −12 eV, or −17 for Y 4d and Zr 4d. A shell may have gaps between its marks, so its centre is a mean and needn't be a level. Weight in a distant band can pull a mark far out, and the centre too.", "Densities of states are of both spins, and are converged to about 5%, except beside narrow peaks and in dips. Those at the Fermi level are averaged over about 0.1 eV, so beside a steep edge they take in its tail.", "The rest of the states lies in shells that aren't named, such as most elements' outer s, or in no orbital, as between the atoms. Most metals' empty p shells aren't projected on, so their neighbours' counts and shares take in part of that weight.", "The d shell of Y is wide enough to take in part of the neighbours' states, so its weight in the filled states and at the Fermi level can be too high.", "These states are calculated without spin–orbit coupling, which would split Ir 5d."], "values": {"filled_shells": {"Y 4d": {"electrons_per_atom": 2.1, "centre_eV": -2.92, "lower_mark_eV": -4.7, "upper_mark_eV": -1.0}, "Zr 4d": {"electrons_per_atom": 2.9, "centre_eV": -3.62, "lower_mark_eV": -5.3, "upper_mark_eV": -1.3}, "Ir 5d": {"electrons_per_atom": 8.1, "centre_eV": -2.82, "lower_mark_eV": -4.2, "upper_mark_eV": -1.5}}, "states_at_the_fermi_level_per_eV_per_atom": 0.41, "mean_states_per_eV_per_atom_in_ranges_from_the_fermi_level": {"−1.5 to 0 eV": 0.44, "−0.3 to 0 eV": 0.37, "0 to 0.3 eV": 0.46, "0 to 1.5 eV": 0.7}, "shares_at_the_fermi_level_percent": {"Ir 5d": 49, "Y 4d": 17, "Zr 4d": 14, "the rest": 20}, "states_at_the_fermi_level_per_eV_per_atom_of_its_element": {"Y 4d": 0.19, "Zr 4d": 0.45, "Ir 5d": 0.41}}, "structure": {"cell": {"a": 3.317, "c": 14.146}, "sites": [["Y", "1a", 0, 0, 0], ["Y", "2g", 0, 0, 0.2526], ["Zr", "1b", 0, 0, 0.5], ["Ir", "2h", 0.5, 0.5, 0.1283], ["Ir", "2h", 0.5, 0.5, 0.3906]], "relaxed_in": "r²SCAN", "starting_structure": "a calculated one from the Alexandria database"}, "ground_state": {"method": "r²SCAN", "program": "our DFT code", "energy_above_hull_meV_per_atom": 24, "magnetic_order": "none"}, "notes_on_the_results": {"notes": ["Within 1.5 eV of the Fermi level the density of states, per eV and atom and averaged over about 0.1 eV, is highest (0.95) at +1.10 eV. Within 1.5 eV of the Fermi level it is lowest (0.32) at −0.65 eV."]}, "run_times": {"this_property": ["Our DFT code, r²SCAN single point with density of states (8 atoms, 363 k-points, 2,000-point k-mesh for the density of states): 12 s on 16 vCPUs (AMD EPYC)."]}}